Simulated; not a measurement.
{"formula": "TlMgAsO4·6H2O", "space_group": "Pmn2_1", "property": "relaxed structure and formation energy", "method": {"name": "r²SCAN+rVV10", "program": "dft", "known_error": "On layered crystals in our tests, it missed measured formation enthalpies by 0.08 eV per atom and volumes by 1.9% on average. Its competing phases and elements may have used any of our builds. Put on one zero, their energies agreed within 0.13 meV per atom in nine of ten, but about one magnetic run in fifty ended in another state."}, "notes": ["A learned potential took the relaxation's first steps, and DFT finished it. No distortion of lower symmetry was looked for, except any that an order of spins or orbitals brings, so the crystal may be unstable against one.", "The values with spin–orbit coupling rest on a further run, with no atom moved. All the others leave it out.", "The hull is built from a list of measured and predicted phases of these elements, in the same method. Most of those were relaxed by a learned potential and then loosely by DFT, which in a few left the potential's cell as it was.", "Without spin–orbit coupling, which lowers free atoms of Tl, Pb, Bi and Po, the cohesive energy is too high.", "The formation energy leaves out zero-point energy, which matters with so much hydrogen.", "A label such as H1 counts that element's sites, in the structure's order.", "Our list of phases has no other structure of this formula, so none was compared.", "The gap in r²SCAN+rVV10 is typically 20 to 30% too narrow, by our tests.", "With spin–orbit coupling a gap in r²SCAN+rVV10 is usually too narrow, so it needn't be nearer the real one than the gap without."], "structure": {"cell": {"a": 6.921, "b": 6.157, "c": 11.236}, "sites": [["Tl", "2a", 0, 0.1324, -0.0014], ["Mg", "2a", 0, 0.1169, 0.6564], ["H", "2a", 0, 0.6674, 0.6252], ["H", "2a", 0, 0.7771, 0.4967], ["H", "4b", 0.1148, 0.4952, 0.7736], ["H", "4b", 0.1774, 0.6901, 0.0835], ["H", "4b", 0.1799, 0.8934, 0.3052], ["H", "4b", 0.204, 0.2812, 0.465], ["H", "4b", 0.2417, 0.8669, 0.7891], ["As", "2a", 0, 0.5115, 0.2854], ["O", "2a", 0, 0.4312, 0.7324], ["O", "2a", 0, 0.5431, 0.1366], ["O", "2a", 0, 0.7589, 0.3524], ["O", "2a", 0, 0.8068, 0.5839], ["O", "4b", 0.2013, 0.3791, 0.33], ["O", "4b", 0.2042, 0.0216, 0.7792], ["O", "4b", 0.2234, 0.2149, 0.5449]], "relaxed_in": "r²SCAN+rVV10", "before_relaxation": {"source": "a calculated one from the Materials Project", "space_group": "Pmn2_1", "cell": {"a": 7.06, "b": 6.258, "c": 11.448}, "sites": [["Tl", "2a", 0, 0.1305, 0], ["Mg", "2a", 0, 0.1204, 0.6572], ["H", "2a", 0, 0.6749, 0.6235], ["H", "2a", 0, 0.7792, 0.4945], ["H", "4b", 0.1143, 0.4998, 0.7758], ["H", "4b", 0.1777, 0.6829, 0.0844], ["H", "4b", 0.1798, 0.8894, 0.3028], ["H", "4b", 0.2044, 0.2836, 0.4665], ["H", "4b", 0.2445, 0.87, 0.7896], ["As", "2a", 0, 0.5063, 0.2855], ["O", "2a", 0, 0.4368, 0.7352], ["O", "2a", 0, 0.5358, 0.1362], ["O", "2a", 0, 0.7564, 0.3505], ["O", "2a", 0, 0.8118, 0.5808], ["O", "4b", 0.2013, 0.3739, 0.3308], ["O", "4b", 0.2061, 0.0235, 0.7781], ["O", "4b", 0.2234, 0.2221, 0.5471]]}}, "values": {"formation_energy_eV_per_atom": -1.305, "energy_above_hull_meV_per_atom": 0, "cohesive_energy_eV_per_atom": 3.85, "band_gap_eV": 4.99, "gap_is_direct": true, "least_direct_gap_eV": 4.99, "density_g_per_cm3": 3.3, "volume_Å3_per_atom": 9.58, "magnetic_order": "none", "formation_energy_with_spin_orbit_eV_per_atom": -1.297, "band_gap_with_spin_orbit_eV": 4.7, "least_direct_gap_with_spin_orbit_eV": 4.77, "dimensions_of_bonding": 2, "is_polar": true, "nearest_neighbours_Å": {"H–O": 0.98, "As–O": 1.68, "Mg–O": 2.06, "Tl–O": 2.92}, "neighbours": {"Tl": "5 O (4 at 2.92 and 1 at 2.97 Å) [3 more O at 3.51 to 3.61 Å]", "Mg": "6 O (2 at 2.06, 3 at 2.08 and 1 at 2.12 Å) [MgO₆ octahedron, angles 87 to 96°]", "H1": "1 O at 0.98 Å, facing 1 O at 1.89 Å (O–H···O 169°)", "H2, H3, H4, H5, H6 and H7": "1 O at 0.99 to 1.00 Å, facing 1 O at 1.59 to 1.64 Å (O–H···O 170 to 177°)", "As": "4 O (1 at 1.68, 2 at 1.69 and 1 at 1.70 Å) [AsO₄ tetrahedron]", "O1 and O4": "2 H at 0.98 to 1.00 Å (105 to 108° apart) and 1 Mg at 2.08 to 2.12 Å", "O2": "2 H at 1.64 Å (bonded to other atoms), 1 As at 1.68 Å and 1 Tl at 2.97 Å (As–O–Tl 115°)", "O3": "3 H (2 at 1.59 and 1 at 1.63 Å) (bonded to other atoms) and 1 As at 1.70 Å", "O5": "3 H (1 at 1.62 and 2 at 1.63 Å) (bonded to other atoms) and 1 As at 1.69 Å", "O6 and O7": "2 H at 0.99 to 1.00 Å (104 to 105° apart), 1 Mg at 2.06 to 2.08 Å and 1 Tl at 2.92 Å"}, "shortest_distances_of_other_pairs_Å": {"Tl–Mg": 3.85}, "lowest_mixture_of_other_formulas": [{"formula": "Mg3(AsO4)2·8H2O", "space_group": "C2/m", "share_of_atoms": 0.493, "formation_energy_eV_per_atom": -1.518, "structure_is_by_analogy": true}, {"formula": "H2O", "space_group": "R-3", "share_of_atoms": 0.4, "formation_energy_eV_per_atom": -1.067, "structure_is_from": "the Materials Project"}, {"formula": "Tl3AsO4", "space_group": "P6_3", "share_of_atoms": 0.107, "formation_energy_eV_per_atom": -1.202, "structure_is_from": "the Materials Project"}], "energy_above_that_mixture_meV_per_atom": -1}, "notes_on_the_results": {"notes": ["Through its 5 O, Tl shares an edge with 1 Mg, and corners with 2 Mg and 1 As. Through its 6 O, Mg shares an edge with 1 Tl, and corners with 2 Tl. Through its 4 O, As shares a corner with 1 Tl.", "The strongest bonds, judged by their lengths, form layers, and the shortest contact between those is H–O at 1.59 Å. Between atoms other than H it is O–O at 2.59 Å.", "The formation energy is relative to hcp Tl, hcp Mg, H₂ molecules, grey As and O₂ molecules.", "The relaxed crystal is itself among the listed phases, one from the Materials Project, and the Materials Project or the COD lists a sample in its space group.", "No moments survive from a start with parallel spins.", "The band gap is direct, at the zone-boundary point k = (0, 0.5, 0). The valence bands are as high at a point near k = (0.25, 0.5, 0), to within 0.01 eV. Here k is in the reciprocal axes of the conventional cell."]}, "run_times": {"relaxation_and_ground_state": ["The learned potential PET-MAD, first guess at the structure, which DFT may not use (50 atoms): 13 s on 4 vCPUs (Intel Xeon).", "r²SCAN+rVV10 single point (50 atoms, 24 k-points, spin-polarised): 23 s on 16 vCPUs (AMD EPYC).", "r²SCAN+rVV10 single point (50 atoms, 18 k-points): 25 s on 4 vCPUs (AMD EPYC).", "r²SCAN+rVV10 relaxation, 2 runs (50 atoms): 27 s (90 k-points, 2 steps) and 35 s (24 k-points, 9 steps) on 16 vCPUs (AMD EPYC).", "r²SCAN+rVV10 single point with band energies, 2 runs (50 atoms, 24 k-points): 19 s (bands at 22 k-points) and 30 s (bands at 58 k-points) on 16 vCPUs (AMD EPYC).", "r²SCAN+rVV10+SOC single point with band energies, 2 runs (50 atoms, 18 k-points): 44 s (bands at 12 k-points) and 46 s (with a search for the band edges over many further k-points) on 16 vCPUs (AMD EPYC).", "Together these used 62 vCPU-minutes."]}}